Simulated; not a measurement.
{"material": "amorphous Ga₃₂Sn₃₀Zn₂₁Zr₁₇ oxide", "family": "amorphous oxide semiconductors", "design": {"base": "Ga", "second": "Zn", "second_percent": 21, "third": "Zr", "third_percent": 17, "fourth": "Sn", "fourth_percent": 30}, "nominal_atomic_percent": {"Ga": 12.17, "O": 61.98, "Sn": 11.41, "Zn": 7.98, "Zr": 6.46}, "method": "One cell of this glass, which learned potentials quenched from the melt and DFT then relaxed. One cell's values scatter about the glass's. Springs kept the hot anions from pairing. So fast a quench leaves more disorder than a real glass has, and the composition may really crystallise or unmix. VASP then calculated the cells in r²SCAN+rVV10 at one k-point, without spin. A cell counts as relaxed if no force is over 0.15 eV/Å. A learned potential proposes how the ions follow a strain or a field, and directions in which it slides are pinned. That can leave one cell's modulus a fifth too high. The moduli are Voigt's averages, an upper bound. Neighbours are counted within 1.32 times the cation's usual distance to its three nearest anions, and their means are over the cations. The mean bond length averages each kind of bond's median. The formation energy is from the elements' crystals and molecules, whose runs had their own cutoff and k-meshes, with no correction. The electrons' responses are plain r²SCAN's. ε∞ is from our DFT code, by perturbation theory on a 3×3×3 mesh, with the cells as VASP had relaxed them. The ions' part of κ is VASP's, with Born charges from a finite field at one k-point. The spectrum is VASP's, of independent electrons on a 3×3×3 mesh, with the empty bands raised by HSE06's shift. Tauc's line is fitted where α is 30,000 to 200,000 per cm, and no gap is given where it ends well below the cells' lowest transitions. The index is at 633 nm, from our DFT code's ε∞, with that spectrum's dispersion.", "check_against_measurements": {"summary": "Against measurements on dense films and bulk glasses of oxides and oxynitrides, this method's mean error, and its root-mean-square error in a change, were: density 1% low and 5% (45 cases); Young's modulus 18% low and 21% (29 cases); index 1% high and 3% (34 cases); dielectric constant κ 3% low and 37% (76 cases); Tauc gap 13% low and 23% (31 cases, and 1 with no value). Over amorphous materials of all sorts, they were 1% high and 2% for 50 bond lengths, and 1% high and 13% for 53 coordination numbers. No formation energy or thermal conductivity was compared. Those cases had ε∞ from VASP's finite field at one k-point, so the index and κ with our DFT code's ε∞ haven't been compared with measurements.", "properties": {"density": {"bar": "met", "least_change_taken_as_resolved": "12%"}, "Young's modulus": {"bar": "missed, with an error in a change of 21% (23% among films), against a bar of 11% and 64% for predicting no change", "least_change_taken_as_resolved": "26%"}, "refractive index": {"bar": "missed, with an error in a change of 4.1% among films, against a bar of 3.5% and 19% for predicting no change", "least_change_taken_as_resolved": "7%"}, "dielectric constant κ": {"bar": "missed, with an error in a change of 37% (45% among films), against a bar of 15% and 90% for predicting no change", "least_change_taken_as_resolved": "57%"}, "mean bond length": {"bar": "missed, with an error in a change of 2.7% among films, against a bar of 2% and 22% for predicting no change", "least_change_taken_as_resolved": "4%"}, "mean coordination number": {"bar": "missed, with an error in a change of 13% (15% among films), against a bar of 10% and 69% for predicting no change", "least_change_taken_as_resolved": "17%"}}}, "atoms_in_the_cell": {"Ga": 12, "O": 62, "Sn": 11, "Zn": 8, "Zr": 7}, "density_g_per_cm3": 5.72, "youngs_modulus_gpa": 119.658, "mean_coordination": 5.237, "mean_bond_length_angstrom": 2.016, "formation_energy_ev_per_atom": -2.182, "static_dielectric_constant": 14.811, "refractive_index": 2.05, "bulk_modulus_gpa": 109.47, "shear_modulus_gpa": 45.4, "electronic_dielectric_constant": 4.054, "hse06_gap_between_levels_at_gamma_ev": 3.229, "failures": [], "structure_from_the_learned_potential": {"cubic_cell_side_angstrom": 10.777, "positions_angstrom": {"Ga": [[3.508, 5.551, 9.231], [0.777, 2.245, 5.692], [8.903, 3.085, 6.732], [1.186, 7.337, 10.657], [0.82, 10.419, 9.176], [3.366, 1.486, 1.807], [8.623, 0.124, 10.38], [4.779, 4.267, 7.198], [5.07, 7.8, 8.517], [8.637, 10.223, 7.442], [6.395, 1.711, 7.384], [5.713, 7.709, 0.59]], "O": [[10.688, 3.026, 7.195], [4.975, 1.619, 8.651], [3.943, 9.589, 5.722], [3.087, 3.957, 7.946], [5.678, 4.928, 8.593], [2.223, 6.801, 4.891], [4.441, 9.56, 8.555], [1.107, 9.278, 7.53], [7.791, 1.867, 5.853], [0.498, 0.38, 0.161], [10.112, 2.343, 4.519], [9.6, 10.191, 3.042], [1.303, 8.346, 1.575], [7.356, 10.003, 4.541], [5.745, 4.26, 3.585], [5.356, 2.822, 6.151], [8.098, 5.215, 2.695], [0.039, 5.752, 7.113], [1.71, 5.853, 9.61], [1.03, 5.873, 1.644], [5.79, 7.786, 6.765], [9.76, 7.377, 2.418], [7.868, 6.112, 0.035], [3.713, 3.983, 10.457], [6.848, 0.551, 10.596], [7.677, 2.076, 3.169], [6.715, 3.678, 0.349], [3.319, 4.369, 2.764], [1.483, 9.186, 4.125], [9.656, 0.171, 8.799], [1.674, 2.389, 1.816], [7.713, 2.884, 8.175], [3.464, 0.954, 10.722], [1.78, 8.965, 9.959], [2.932, 10.575, 2.344], [8.868, 8.394, 7.644], [7.716, 7.031, 4.756], [4.961, 7.42, 4.009], [4.395, 6.945, 10.089], [10.148, 7.886, 5.06], [9.627, 10.716, 5.952], [10.231, 6.831, 10.314], [8.319, 5.989, 8.214], [3.768, 1.632, 3.952], [0.193, 5.283, 4.035], [2.087, 0.814, 8.344], [6.605, 8.24, 9.704], [3.574, 6.809, 7.662], [5.411, 6.105, 1.55], [9.655, 4.111, 10.073], [1.954, 3.545, 5.002], [6.864, 10.679, 7.441], [8.48, 4.572, 5.691], [4.292, 5.126, 5.665], [4.773, 9.33, 0.667], [1.193, 3.023, 9.711], [10.238, 3.757, 1.924], [7.0, 7.986, 2.139], [5.031, 2.229, 1.729], [1.526, 0.579, 5.533], [9.078, 9.202, 0.096], [8.962, 1.559, 0.683]], "Sn": [[6.397, 6.242, 3.308], [3.079, 2.344, 9.239], [2.972, 10.593, 4.293], [8.53, 7.659, 9.579], [4.005, 3.526, 4.477], [5.112, 10.718, 9.987], [1.338, 4.165, 2.736], [0.34, 4.61, 8.755], [8.709, 0.799, 4.274], [0.399, 9.505, 5.75], [4.057, 7.19, 5.727]], "Zn": [[6.096, 9.499, 5.943], [10.617, 9.712, 1.368], [9.274, 4.084, 3.829], [6.894, 3.138, 4.609], [2.843, 9.403, 0.787], [1.33, 5.33, 5.747], [2.961, 10.041, 7.487], [7.07, 1.956, 1.323]], "Zr": [[0.848, 7.29, 3.336], [10.758, 2.341, 0.452], [8.945, 6.548, 6.37], [9.481, 5.661, 1.241], [4.922, 4.165, 1.233], [8.356, 8.529, 3.44], [7.459, 4.496, 9.482]]}}, "structure_relaxed_by_dft": {"cubic_cell_side_angstrom": 10.764, "positions_angstrom": {"Ga": [[3.532, 5.54, 9.222], [0.791, 2.24, 5.707], [8.898, 3.081, 6.742], [1.199, 7.321, 10.64], [0.814, 10.403, 9.157], [3.362, 1.48, 1.812], [8.604, 0.121, 10.375], [4.762, 4.239, 7.187], [5.067, 7.8, 8.506], [8.627, 10.21, 7.43], [6.391, 1.7, 7.373], [5.72, 7.706, 0.59]], "O": [[10.686, 3.021, 7.21], [4.962, 1.63, 8.635], [3.946, 9.57, 5.701], [3.06, 3.933, 7.917], [5.632, 4.931, 8.597], [2.224, 6.79, 4.89], [4.434, 9.561, 8.531], [1.106, 9.249, 7.517], [7.789, 1.851, 5.864], [0.52, 0.379, 0.164], [10.12, 2.333, 4.52], [9.592, 10.182, 3.035], [1.32, 8.324, 1.569], [7.347, 9.999, 4.527], [5.735, 4.25, 3.578], [5.343, 2.798, 6.127], [8.085, 5.216, 2.686], [0.027, 5.738, 7.11], [1.726, 5.834, 9.596], [1.025, 5.858, 1.635], [5.798, 7.767, 6.75], [9.75, 7.376, 2.406], [7.847, 6.131, 0.04], [3.712, 3.963, 10.442], [6.836, 0.573, 10.579], [7.693, 2.118, 3.184], [6.711, 3.694, 0.364], [3.306, 4.358, 2.757], [1.473, 9.171, 4.107], [9.65, 0.178, 8.79], [1.664, 2.377, 1.83], [7.692, 2.89, 8.178], [3.452, 0.953, 10.706], [1.783, 8.953, 9.933], [2.931, 10.547, 2.338], [8.871, 8.376, 7.621], [7.699, 7.022, 4.743], [4.954, 7.418, 4.0], [4.393, 6.952, 10.089], [10.127, 7.87, 5.05], [9.619, 10.701, 5.937], [10.226, 6.805, 10.275], [8.289, 5.98, 8.199], [3.744, 1.63, 3.942], [0.188, 5.284, 4.034], [2.07, 0.824, 8.311], [6.607, 8.257, 9.679], [3.569, 6.803, 7.657], [5.388, 6.094, 1.553], [9.624, 4.111, 10.064], [1.957, 3.546, 4.999], [6.847, 10.651, 7.446], [8.45, 4.554, 5.679], [4.298, 5.123, 5.657], [4.781, 9.338, 0.669], [1.183, 3.023, 9.712], [10.221, 3.751, 1.923], [6.984, 7.991, 2.126], [5.039, 2.214, 1.734], [1.529, 0.564, 5.527], [9.082, 9.183, 0.093], [8.952, 1.551, 0.707]], "Sn": [[6.384, 6.234, 3.305], [3.064, 2.338, 9.224], [2.963, 10.573, 4.282], [8.525, 7.655, 9.557], [4.001, 3.522, 4.47], [5.107, 10.714, 9.968], [1.327, 4.156, 2.745], [0.338, 4.618, 8.763], [8.703, 0.807, 4.268], [0.394, 9.479, 5.742], [4.054, 7.181, 5.722]], "Zn": [[6.087, 9.488, 5.929], [10.628, 9.714, 1.377], [9.25, 4.046, 3.802], [6.897, 3.168, 4.642], [2.849, 9.399, 0.766], [1.33, 5.326, 5.758], [2.951, 10.028, 7.467], [7.064, 1.96, 1.34]], "Zr": [[0.854, 7.279, 3.327], [10.75, 2.327, 0.462], [8.925, 6.539, 6.348], [9.466, 5.658, 1.238], [4.913, 4.157, 1.241], [8.344, 8.523, 3.429], [7.437, 4.501, 9.475]]}}, "run_times": ["r²SCAN response to a field in our DFT code, 4 runs (97 to 100 atoms): 28 to 34 s each on one H100."]}